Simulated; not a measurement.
{"material": "amorphous Ta₂O₅ on monolayer WSe₂", "family": "amorphous insulators on monolayer channels", "design": {"channel": "WSe2", "host": "Ta", "guest": null, "share": 0.2, "nitrogen": 0}, "what": "one periodic stack of amorphous Ta₂O₅ and monolayer WSe₂, with two interfaces", "formula": "Ta34W12H8O89Se24", "method": "A stack is periodic, with one perfect trigonal prismatic sheet of 12 formula units between the two faces of a film of the insulator. The film was melted and quenched alone by the learned potential PET-MAD, with every mass set to 25 u, and four hydrogens on each face, which extra anions balance (two H₂O in an oxide). Restraints kept it within 21 Å, the anions apart, and each hydrogen on an anion near its face. That potential, with D3's dispersion, laid the sheet on the film and set the stack's height. Then r²SCAN+rVV10 relaxed its atoms for up to about eight steps at Γ, and r²SCAN at one other k-point lined up the sheet and the film's middle by the potentials at their atoms. The insulator's edges are medians over 6 cells of the glass alone, which PET-MAD quenched and r²SCAN relaxed. They are from PBE0 with 1/ε∞ of exact exchange, in one snapshot of PET-MAD's zero-point and 300 K vibrations. The sheet is cut from the 2H crystal, as r²SCAN+rVV10 relaxes that. Its edges are the free sheet's in HSE06, each moved as spin–orbit coupling moves r²SCAN's. The code is our DFT code, but for the crystal, the spin–orbit shifts and the glass's ε∞, which are VASP's.", "check_against_measurements": {"summary": "This method failed its check, against 20 barriers for holes by photoemission on MoS₂ and WS₂ of one or more layers. A change of insulator was 1.31 eV off (root mean square), where 0.5 was allowed and predicting no change gives 1.28. The values were 1.0 eV off, and the worst, one each of TiO₂ and ZnO, 2.5 eV. Three changes of channel on silica were 0.95 eV off, against 0.57. Six conduction edges by internal photoemission were from 0.4 eV too low to 1.4 eV too high. These figures are from before hydrogen was tethered to the anions in the melt. The channel's gap, which the barrier for electrons subtracts, is unchecked, as are the density, the permittivity and the bonds.", "properties": {}}, "caveats": ["The barriers rest on the dipoles of the film's faces, which the potential and the assumed amount of hydrogen set, and the standard errors leave that out. The potential feels no long-range field, and nothing keeps a film unpolarised. So a stack's barriers are for the film's middle, between faces whose own can differ by 2 eV. An insulator that is grown on a sheet may meet it quite differently, and its screening of the sheet's gap isn't included.", "A stack has a gap if r²SCAN gives it over 0.3 eV at its one k-point. The others are averaged in, and the mean is unsound if they are the majority.", "By our own rule, a cell is partly crystallised if its cations' strongest Bragg peak is over half a perfect crystal's. Glassy ones have 0.15 to 0.4 of it, and some lie between.", "The hybrid's gaps of these glasses can miss those of real films by about 2 eV either way. Silica's is 9.9 eV against a measured 8.9 (Afanas'ev and Stesmans, 2000).", "The quick quench leaves defects in some films, such as molecules of water, or silicon with under four anions."], "this_stack": {"electron_barrier_ev": 0.25, "hole_barrier_ev": 3.666, "r2scan_gap_at_one_k_point_ev": 1.504}, "mean_of_all_stacks": {"electron_barrier_ev": 0.277, "hole_barrier_ev": 3.639, "percent_with_a_gap": 100.0}, "partly_crystallised": false, "strongest_bragg_peak_of_the_cations": 0.216, "closest_pair_across_without_hydrogen": {"atoms": "Se–O", "angstrom": 3.02}, "hydrogens_on_no_anion": 0, "quench_ps": 14.1, "structure_from_learned_potential": {"lattice_angstrom": [[11.424, 0.0, 0.0], [-5.712, 9.894, 0.0], [0.0, 0.0, 26.413]], "sites_fractional": [["W", 0.1567, 0.6643, 0.067], ["Se", 0.8247, 0.3305, 0.0053], ["Se", 0.8248, 0.3331, 0.1312], ["W", 0.3236, 0.9987, 0.0674], ["Se", 0.9905, 0.6648, 0.0042], ["Se", 0.989, 0.6638, 0.1292], ["W", 0.157, 0.1643, 0.0675], ["Se", 0.8224, 0.8315, 0.0051], ["Se", 0.824, 0.831, 0.1306], ["W", 0.3239, 0.4975, 0.0677], ["Se", 0.9904, 0.1648, 0.0049], ["Se", 0.9912, 0.1649, 0.1311], ["W", 0.4924, 0.8318, 0.0676], ["Se", 0.1574, 0.4973, 0.0048], ["Se", 0.1578, 0.4994, 0.1306], ["W", 0.4901, 0.3312, 0.0677], ["Se", 0.1573, 0.9981, 0.0044], ["Se", 0.1566, 0.9971, 0.1303], ["W", 0.6564, 0.664, 0.0678], ["Se", 0.3239, 0.3311, 0.0045], ["Se", 0.323, 0.3302, 0.1303], ["W", 0.8241, 0.9989, 0.0683], ["Se", 0.4905, 0.6645, 0.0048], ["Se", 0.4903, 0.6646, 0.1307], ["W", 0.658, 0.1659, 0.0687], ["Se", 0.3252, 0.8318, 0.0047], ["Se", 0.3253, 0.8319, 0.1291], ["W", 0.823, 0.4973, 0.0671], ["Se", 0.4914, 0.1647, 0.0052], ["Se", 0.4895, 0.1644, 0.1308], ["W", 0.9903, 0.8315, 0.0673], ["Se", 0.6563, 0.4978, 0.0045], ["Se", 0.657, 0.4976, 0.1305], ["W", 0.9909, 0.3314, 0.0682], ["Se", 0.6584, 0.0012, 0.0061], ["Se", 0.6571, 0.9982, 0.1314], ["O", 0.3012, 0.8338, 0.7657], ["O", 0.2395, 0.6904, 0.4452], ["O", 0.5334, 0.2653, 0.2629], ["O", 0.3047, 0.8549, 0.358], ["O", 0.3889, 0.8063, 0.8697], ["Ta", 0.643, 0.4662, 0.6258], ["O", 0.3758, 0.5715, 0.4886], ["Ta", 0.0331, 0.2909, 0.415], ["O", 0.8171, 0.3849, 0.3192], ["O", 0.9506, 0.9335, 0.8861], ["O", 0.9534, 0.6298, 0.558], ["Ta", 0.2664, 0.5021, 0.6125], ["O", 0.1694, 0.9801, 0.4037], ["Ta", 0.8693, 0.7483, 0.7169], ["O", 0.3566, 0.823, 0.2634], ["Ta", 0.5453, 0.182, 0.718], ["Ta", 0.3144, 0.8828, 0.8342], ["Ta", 0.7184, 0.9747, 0.7274], ["O", 0.0557, 0.627, 0.3159], ["Ta", 0.3638, 0.7665, 0.7087], ["O", 0.5975, 0.3886, 0.7009], ["Ta", 0.3071, 0.2386, 0.5644], ["O", 0.9864, 0.5094, 0.6565], ["Ta", 0.191, 0.7996, 0.2937], ["Ta", 0.9647, 0.4829, 0.5885], ["O", 0.1349, 0.7741, 0.2242], ["O", 0.7652, 0.5199, 0.3926], ["Ta", 0.06, 0.8206, 0.5533], ["O", 0.7463, 0.3885, 0.6023], ["O", 0.9517, 0.8996, 0.5499], ["Ta", 0.7702, 0.4268, 0.8532], ["O", 0.4384, 0.5881, 0.5895], ["Ta", 0.1866, 0.0803, 0.6939], ["O", 0.4514, 0.5304, 0.3964], ["O", 0.7481, 0.7276, 0.8668], ["O", 0.6097, 0.7781, 0.5242], ["O", 0.3007, 0.5962, 0.7525], ["O", 0.0326, 0.7002, 0.4033], ["O", 0.8993, 0.9692, 0.4458], ["O", 0.3512, 0.092, 0.7131], ["O", 0.1407, 0.8306, 0.862], ["O", 0.66, 0.2869, 0.8983], ["O", 0.7482, 0.0643, 0.6611], ["O", 0.6255, 0.88, 0.904], ["O", 0.36, 0.2121, 0.3507], ["O", 0.9622, 0.9978, 0.3336], ["O", 0.4611, 0.3502, 0.6165], ["Ta", 0.3354, 0.5986, 0.4228], ["O", 0.8116, 0.8847, 0.7113], ["Ta", 0.4099, 0.9868, 0.595], ["O", 0.5248, 0.2529, 0.7818], ["O", 0.4011, 0.4394, 0.2452], ["O", 0.8802, 0.1123, 0.862], ["O", 0.2399, 0.4132, 0.6776], ["Ta", 0.6359, 0.5831, 0.3927], ["O", 0.9429, 0.8153, 0.791], ["O", 0.5441, 0.8139, 0.7132], ["O", 0.5745, 0.4797, 0.327], ["O", 0.761, 0.2937, 0.694], ["O", 0.6271, 0.4709, 0.8408], ["O", 0.4258, 0.3795, 0.5206], ["O", 0.7796, 0.4296, 0.7798], ["O", 0.6259, 0.9738, 0.451], ["Ta", 0.5306, 0.5753, 0.5223], ["O", 0.0179, 0.2372, 0.4825], ["Ta", 0.6637, 0.2274, 0.2957], ["O", 0.5888, 0.0582, 0.7424], ["O", 0.6599, 0.5743, 0.5707], ["O", 0.7146, 0.1528, 0.2499], ["O", 0.7025, 0.9025, 0.8002], ["O", 0.1598, 0.9431, 0.3038], ["Ta", 0.7704, 0.917, 0.8632], ["O", 0.0257, 0.4095, 0.7527], ["Ta", 0.9553, 0.7875, 0.857], ["Ta", 0.5797, 0.4475, 0.7696], ["O", 0.1412, 0.3274, 0.8136], ["Ta", 0.7323, 0.1958, 0.6243], ["O", 0.139, 0.5308, 0.5707], ["Ta", 0.5051, 0.9442, 0.3889], ["O", 0.2722, 0.6459, 0.6572], ["O", 0.8863, 0.5981, 0.8792], ["O", 0.9011, 0.3645, 0.8475], ["Ta", 0.6178, 0.9405, 0.5199], ["O", 0.736, 0.7633, 0.3778], ["O", 0.8093, 0.0362, 0.5373], ["Ta", 0.2385, 0.4124, 0.7485], ["O", 0.5442, 0.1537, 0.643], ["Ta", 0.9245, 0.5259, 0.371], ["O", 0.8772, 0.1572, 0.3843], ["O", 0.8585, 0.142, 0.7601], ["O", 0.7025, 0.6288, 0.7551], ["O", 0.5604, 0.1018, 0.3471], ["O", 0.2054, 0.1298, 0.6282], ["O", 0.3826, 0.1158, 0.5612], ["Ta", 0.8218, 0.9645, 0.3764], ["Ta", 0.9674, 0.0536, 0.5068], ["O", 0.7835, 0.6349, 0.661], ["O", 0.432, 0.875, 0.5475], ["Ta", 0.4335, 0.3337, 0.2953], ["O", 0.0456, 0.8995, 0.6947], ["Ta", 0.9092, 0.4591, 0.7247], ["O", 0.1437, 0.8531, 0.4935], ["O", 0.1625, 0.1992, 0.733], ["O", 0.9501, 0.4121, 0.4134], ["O", 0.1853, 0.4574, 0.3909], ["O", 0.205, 0.8793, 0.5972], ["O", 0.224, 0.2146, 0.2838], ["O", 0.665, 0.9481, 0.3501], ["O", 0.6226, 0.0852, 0.57], ["O", 0.424, 0.0684, 0.8473], ["Ta", 0.9553, 0.2542, 0.8142], ["O", 0.402, 0.9675, 0.44], ["Ta", 0.165, 0.0835, 0.351], ["O", 0.3935, 0.9054, 0.6608], ["O", 0.158, 0.1248, 0.5205], ["O", 0.2112, 0.3348, 0.5812], ["O", 0.8956, 0.2919, 0.5859], ["O", 0.9606, 0.6413, 0.7319], ["O", 0.638, 0.5913, 0.4655], ["O", 0.4091, 0.4316, 0.7663], ["O", 0.1292, 0.2047, 0.3912], ["Ta", 0.2087, 0.8347, 0.4263], ["O", 0.4521, 0.7576, 0.3867], ["H", 0.4676, 0.5323, 0.2388], ["H", 0.1734, 0.2314, 0.2587], ["H", 0.1982, 0.7722, 0.2005], ["H", 0.4381, 0.8458, 0.2816], ["H", 0.6784, 0.6371, 0.856], ["H", 0.4579, 0.1448, 0.822], ["H", 0.5724, 0.2077, 0.8916], ["H", 0.5286, 0.8492, 0.893]]}, "structure_after_r2scan": {"lattice_angstrom": [[11.424, 0.0, 0.0], [-5.712, 9.894, 0.0], [0.0, 0.0, 26.413]], "sites_fractional": [["W", 0.1468, 0.6865, 0.063], ["Se", 0.8151, 0.3534, 0.0008], ["Se", 0.8142, 0.3547, 0.1271], ["W", 0.3134, 0.0206, 0.0636], ["Se", 0.9807, 0.688, 0.9997], ["Se", 0.979, 0.6862, 0.1259], ["W", 0.1469, 0.1861, 0.0636], ["Se", 0.8126, 0.8539, 0.0008], ["Se", 0.8134, 0.8532, 0.1266], ["W", 0.3134, 0.5198, 0.0637], ["Se", 0.9806, 0.1871, 0.0005], ["Se", 0.9807, 0.1867, 0.1272], ["W", 0.4824, 0.8538, 0.0632], ["Se", 0.147, 0.5196, 0.0002], ["Se", 0.1474, 0.5211, 0.1271], ["W", 0.4802, 0.3532, 0.0636], ["Se", 0.1476, 0.0206, 0.0], ["Se", 0.1466, 0.0194, 0.1271], ["W", 0.6463, 0.6857, 0.0634], ["Se", 0.3134, 0.3531, 0.0004], ["Se", 0.3133, 0.3528, 0.1269], ["W", 0.8133, 0.021, 0.0639], ["Se", 0.4795, 0.6853, 0.0003], ["Se", 0.4807, 0.6865, 0.1269], ["W", 0.6471, 0.1874, 0.0642], ["Se", 0.3147, 0.8541, 0.0001], ["Se", 0.3159, 0.8539, 0.1254], ["W", 0.8135, 0.5203, 0.063], ["Se", 0.4801, 0.1864, 0.0007], ["Se", 0.4798, 0.1868, 0.1273], ["W", 0.9807, 0.8542, 0.0633], ["Se", 0.6463, 0.5193, 0.9998], ["Se", 0.6473, 0.5197, 0.1267], ["W", 0.9812, 0.3539, 0.064], ["Se", 0.6478, 0.0231, 0.0008], ["Se", 0.647, 0.0202, 0.1274], ["O", 0.301, 0.8242, 0.7652], ["O", 0.2536, 0.6971, 0.4478], ["O", 0.5345, 0.2679, 0.2632], ["O", 0.3087, 0.8557, 0.3587], ["O", 0.3941, 0.7949, 0.8682], ["Ta", 0.6463, 0.4579, 0.6273], ["O", 0.3853, 0.5735, 0.4893], ["Ta", 0.0405, 0.2901, 0.4174], ["O", 0.8183, 0.384, 0.3212], ["O", 0.9516, 0.9168, 0.8878], ["O", 0.9566, 0.6293, 0.5619], ["Ta", 0.2645, 0.495, 0.6132], ["O", 0.1766, 0.9834, 0.4063], ["Ta", 0.875, 0.7392, 0.7197], ["O", 0.3521, 0.801, 0.2655], ["Ta", 0.5476, 0.1717, 0.7188], ["Ta", 0.3139, 0.8682, 0.8347], ["Ta", 0.72, 0.9616, 0.7293], ["O", 0.0582, 0.6218, 0.3154], ["Ta", 0.3676, 0.7601, 0.7094], ["O", 0.6022, 0.3791, 0.7018], ["Ta", 0.3114, 0.2347, 0.565], ["O", 0.9872, 0.503, 0.6584], ["Ta", 0.1926, 0.7944, 0.2937], ["Ta", 0.9632, 0.4779, 0.5905], ["O", 0.1383, 0.7809, 0.2251], ["O", 0.7778, 0.5263, 0.3962], ["Ta", 0.0651, 0.8196, 0.5556], ["O", 0.749, 0.3808, 0.6022], ["O", 0.9596, 0.9019, 0.5528], ["Ta", 0.7649, 0.4095, 0.8542], ["O", 0.4379, 0.5827, 0.5915], ["Ta", 0.1886, 0.0717, 0.6934], ["O", 0.4592, 0.532, 0.3986], ["O", 0.7462, 0.7143, 0.8679], ["O", 0.6162, 0.7763, 0.5281], ["O", 0.3058, 0.589, 0.7527], ["O", 0.0459, 0.7012, 0.403], ["O", 0.9051, 0.9667, 0.4484], ["O", 0.3537, 0.083, 0.7112], ["O", 0.1395, 0.8121, 0.8624], ["O", 0.6542, 0.2652, 0.8966], ["O", 0.7507, 0.0522, 0.6625], ["O", 0.6277, 0.8735, 0.9041], ["O", 0.3631, 0.2112, 0.3532], ["O", 0.9649, 0.9975, 0.3366], ["O", 0.4633, 0.3443, 0.6187], ["Ta", 0.3424, 0.6019, 0.4234], ["O", 0.8157, 0.8748, 0.7129], ["Ta", 0.4165, 0.9837, 0.5948], ["O", 0.525, 0.2407, 0.7817], ["O", 0.3978, 0.4469, 0.2545], ["O", 0.888, 0.0995, 0.8621], ["O", 0.2321, 0.4032, 0.678], ["Ta", 0.6428, 0.583, 0.3957], ["O", 0.9414, 0.7995, 0.7931], ["O", 0.5474, 0.8021, 0.7141], ["O", 0.5822, 0.4746, 0.3315], ["O", 0.7635, 0.2827, 0.6952], ["O", 0.6228, 0.4543, 0.8413], ["O", 0.431, 0.3779, 0.5226], ["O", 0.7777, 0.4212, 0.7803], ["O", 0.6295, 0.9613, 0.4498], ["Ta", 0.5346, 0.5741, 0.5249], ["O", 0.0274, 0.2378, 0.4849], ["Ta", 0.6649, 0.2291, 0.2953], ["O", 0.5891, 0.0456, 0.7428], ["O", 0.6627, 0.5701, 0.5741], ["O", 0.7166, 0.1564, 0.2496], ["O", 0.7078, 0.8942, 0.8015], ["O", 0.1625, 0.9388, 0.3069], ["Ta", 0.7728, 0.9039, 0.8653], ["O", 0.0304, 0.4003, 0.7518], ["Ta", 0.9551, 0.7704, 0.8596], ["Ta", 0.5816, 0.4386, 0.7701], ["O", 0.1453, 0.3202, 0.8138], ["Ta", 0.7374, 0.1853, 0.6262], ["O", 0.1378, 0.5246, 0.5724], ["Ta", 0.5072, 0.9417, 0.3871], ["O", 0.2719, 0.6385, 0.6587], ["O", 0.8817, 0.5797, 0.8806], ["O", 0.8962, 0.3479, 0.8453], ["Ta", 0.6224, 0.9369, 0.5196], ["O", 0.7389, 0.7634, 0.3812], ["O", 0.8138, 0.036, 0.5374], ["Ta", 0.2393, 0.4046, 0.7489], ["O", 0.5496, 0.1477, 0.6433], ["Ta", 0.9299, 0.5236, 0.3713], ["O", 0.8802, 0.1561, 0.389], ["O", 0.8599, 0.1321, 0.7607], ["O", 0.7035, 0.6195, 0.7561], ["O", 0.5619, 0.0997, 0.3459], ["O", 0.2063, 0.1235, 0.6278], ["O", 0.3902, 0.1145, 0.5619], ["Ta", 0.8243, 0.9647, 0.3789], ["Ta", 0.9733, 0.0523, 0.5086], ["O", 0.7884, 0.624, 0.6639], ["O", 0.4362, 0.8732, 0.5459], ["Ta", 0.4366, 0.3345, 0.298], ["O", 0.0482, 0.89, 0.6957], ["Ta", 0.9112, 0.4495, 0.7268], ["O", 0.1451, 0.847, 0.4949], ["O", 0.1652, 0.1898, 0.7329], ["O", 0.9577, 0.4123, 0.4139], ["O", 0.1928, 0.4592, 0.3933], ["O", 0.2119, 0.8791, 0.5989], ["O", 0.2272, 0.2079, 0.2846], ["O", 0.6709, 0.9496, 0.3499], ["O", 0.627, 0.0786, 0.5709], ["O", 0.4207, 0.054, 0.8475], ["Ta", 0.9579, 0.2411, 0.8152], ["O", 0.4118, 0.97, 0.4399], ["Ta", 0.1695, 0.0811, 0.3516], ["O", 0.404, 0.8976, 0.6597], ["O", 0.1664, 0.1218, 0.5204], ["O", 0.2129, 0.3293, 0.5813], ["O", 0.9011, 0.2862, 0.5897], ["O", 0.9672, 0.6328, 0.7342], ["O", 0.6429, 0.5879, 0.4688], ["O", 0.4112, 0.423, 0.7643], ["O", 0.1332, 0.2054, 0.3912], ["Ta", 0.216, 0.8382, 0.4274], ["O", 0.4536, 0.7542, 0.3825], ["H", 0.463, 0.5396, 0.2469], ["H", 0.1766, 0.2276, 0.2603], ["H", 0.1939, 0.7768, 0.1983], ["H", 0.4293, 0.8115, 0.284], ["H", 0.6748, 0.6232, 0.8588], ["H", 0.4528, 0.1302, 0.8225], ["H", 0.5665, 0.1847, 0.8913], ["H", 0.5305, 0.8406, 0.8919]]}, "definitions": "The barrier for holes is the channel's valence edge less the insulator's, and that for electrons is the insulator's conduction edge less the channel's. By our own rule, the glass's valence edge passes over one filled level for every 20 anions, which in oxides usually puts it 0.2 to 0.7 eV under the highest, and with nitrogen can put it further. Its conduction edge passes over up to as many empty levels that are spread over fewer than ten atoms.", "run_times": ["r²SCAN and HSE06 on the channel in our DFT code, 2 runs (3 to 12 atoms): 24 to 45 s each on 16 vCPUs (AMD EPYC, Intel Xeon).", "melt, quench and vibrations of the glass with PET-MAD, 6 runs (98 atoms): 900 to 1,981 s each on 4 vCPUs (AMD EPYC, Intel Xeon).", "r²SCAN relaxation of the glass in our DFT code, 6 runs (98 atoms): 135 to 507 s each on 16 vCPUs (AMD EPYC, Intel Xeon).", "levels of the glass in our DFT code, once with HSE06 and twice with dielectric-dependent PBE0, 6 runs (98 atoms): 205 to 414 s each on 16 vCPUs (AMD EPYC).", "melt and quench of the film with PET-MAD, 16 runs (131 atoms): 1,099 to 2,170 s each on 4 vCPUs (AMD EPYC, Intel Xeon).", "relaxation of the sheet on the film with PET-MAD and D3, 16 runs (167 atoms): 365 to 688 s each on 4 vCPUs (AMD EPYC).", "r²SCAN+rVV10 relaxation of the stack in our DFT code, 16 runs (167 atoms): 73 to 326 s each on 16 vCPUs (AMD EPYC, Intel Xeon)."]}